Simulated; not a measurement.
{"formula": "Cu2TiSb", "space_group": "P4/mmm", "property": "relaxed structure and formation energy", "method": {"name": "r²SCAN", "program": "dft", "known_error": "On compounds other than oxides and halides in our tests, it missed measured formation enthalpies by 0.06 eV per atom and volumes by 1.6% on average. Its competing phases and elements may have used any of our builds. Put on one zero, their energies agreed within 0.13 meV per atom in nine of ten, but about one magnetic run in fifty ended in another state."}, "notes": ["A learned potential took the relaxation's first steps, and DFT finished it. No distortion of lower symmetry was looked for, except any that an order of spins or orbitals brings, so the crystal may be unstable against one.", "The values with spin–orbit coupling rest on a further run, with no atom moved. All the others leave it out.", "The hull is built from a list of measured and predicted phases of these elements, in the same method. Most of those were relaxed by a learned potential and then loosely by DFT, which in a few left the potential's cell as it was.", "In our tests the cohesive energies of 22 transition metals missed by 0.4 eV per atom on average, and a compound carries its elements' errors in proportion.", "The states at the Fermi level are averaged over about 0.1 eV.", "Our list of phases has no other structure of this formula, so none was compared."], "structure": {"cell": {"a": 3.905, "c": 4.015}, "sites": [["Cu", "2e", 0, 0.5, 0.5], ["Ti", "1a", 0, 0, 0], ["Sb", "1c", 0.5, 0.5, 0]], "relaxed_in": "r²SCAN", "before_relaxation": {"source": "a calculated one from the Alexandria database", "space_group": "P4/mmm", "cell": {"a": 3.929, "c": 4.059}, "sites": [["Cu", "2e", 0, 0.5, 0.5], ["Ti", "1a", 0, 0, 0], ["Sb", "1c", 0.5, 0.5, 0]]}}, "values": {"formation_energy_eV_per_atom": -0.164, "energy_above_hull_meV_per_atom": 120, "cohesive_energy_eV_per_atom": 3.92, "band_gap_eV": 0.0, "states_at_fermi_level_per_eV_per_atom": 0.42, "unenhanced_sommerfeld_coefficient_mJ_per_K2_per_mol_of_atoms": 0.99, "density_g_per_cm3": 8.05, "volume_Å3_per_atom": 15.3, "magnetic_order": "none", "formation_energy_with_spin_orbit_eV_per_atom": -0.162, "band_gap_with_spin_orbit_eV": 0.0, "states_at_fermi_level_with_spin_orbit_per_eV_per_atom": 0.42, "dimensions_of_bonding": 3, "is_polar": false, "nearest_neighbours_Å": {"Cu–Cu": 2.76, "Ti–Sb": 2.76}, "neighbours": {"Cu": "4 Cu at 2.76 Å, 4 Ti at 2.80 Å and 4 Sb at 2.80 Å [cuboctahedron]", "Ti": "4 Sb at 2.76 Å and 8 Cu at 2.80 Å [cuboctahedron]", "Sb": "4 Ti at 2.76 Å and 8 Cu at 2.80 Å [cuboctahedron]"}, "shortest_distances_of_other_pairs_Å": {"Ti–Ti": 3.9, "Sb–Sb": 3.9}, "lowest_mixture_of_other_formulas": [{"formula": "TiSb", "space_group": "P6_3/mmc", "share_of_atoms": 0.5, "formation_energy_eV_per_atom": -0.567, "structure_is_from": "the Materials Project"}, {"formula": "Cu", "share_of_atoms": 0.5}], "energy_above_that_mixture_meV_per_atom": 120}, "notes_on_the_results": {"notes": ["The formation energy is relative to fcc Cu, ω-Ti (lower in r²SCAN than its usual form) and rhombohedral Sb.", "No lower state came from starting with parallel or opposed spins."]}, "run_times": {"relaxation_and_ground_state": ["The learned potential PET-MAD, first guess at the structure, which DFT may not use (4 atoms): 13 s on 4 vCPUs (Intel Xeon).", "r²SCAN single point, 11 runs: from 4 s (4 atoms, 500 k-points, light settings) to 19 s (8 atoms, 250 k-points, spin-polarised, light settings) on 4 vCPUs (AMD EPYC), summing to 1.7 min.", "r²SCAN relaxation (4 atoms, 588 k-points, 5 steps): 12 s on 4 vCPUs (AMD EPYC).", "r²SCAN relaxation (4 atoms, 3,528 k-points, 4 steps): 10 s on 16 vCPUs (AMD EPYC).", "r²SCAN single point with band energies (4 atoms, 686 k-points, bands at 307 k-points): 10 s on 4 vCPUs (AMD EPYC).", "r²SCAN single point with density of states (4 atoms, 2,662 k-points): 15 s on 4 vCPUs (AMD EPYC).", "r²SCAN+SOC single point with density of states (4 atoms, 2,662 k-points): 16 s on 16 vCPUs (AMD EPYC).", "Together these used 17 vCPU-minutes."]}}